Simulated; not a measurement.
{"title": "On ScF₃(100) at its fivefold site, one Sc atom takes 2 CH₃CN", "sort": "ligand addition", "process": "A model of a step in thermal atomic layer etching. Materials and reagents are varied systematically, so this pair needn't be a known or workable etch.", "surface": "ScF₃(100) at its fivefold site. The reacting atom is one of the top Sc atoms, chosen for its low coordination. It starts with 5 F as neighbours, of which no F is terminal.", "notation": "Each energy is that of its equation's right side less the left, so it's negative where energy is released. What isn't in square brackets is a gas.", "series": [{"series": "On fluorides and fluorinated surfaces, a metal atom takes 2 CH₃CN", "what_changes": "the surface", "here": "ScF₃(100) at its fivefold site"}, {"series": "On ScF₃(100) at its fivefold site, one Sc atom takes 2 of a neutral base", "what_changes": "the ligand", "here": "CH₃CN"}, {"series": "On ScF₃(100) at its fivefold site, one Sc atom takes one CH₃CN after another", "what_changes": "their number", "here": 2}], "method": {"slab": "The slab was cut from the crystal, at r²SCAN+rVV10's lattice, as a stoichiometric and nonpolar one whose ending the learned potential PET-MAD chose. Both its sides were relaxed in r²SCAN+rVV10 before its lowest atoms were held. For this record DFT relaxed all but the 35 held atoms of the slab's 120 (Sc₃₀F₉₀), in a periodic cell of 12.72 by 12.72 Å at 90° (1.62 nm²) that is 32.5 Å high.", "dft": "Plane-wave PAW DFT in our DFT code, with a cutoff of 570 eV (around which the plane waves fade out), the Γ point alone, Gaussian smearing of 0.02 eV and a dipole correction. Each gas is one molecule in a box, at the same cutoff. Structures were converged on r²SCAN+rVV10's own forces, to 0.03 eV/Å unless a doubt says otherwise, by our optimiser, in which a learned potential only chooses the next point. Each energy is then a single point with a search for lower electronic states, magnetic ones included. The values in HSE06-D3(BJ), rev-vdW-DF2, RPBE and ωB97M-V are such single points on r²SCAN+rVV10's structures, and not those methods' own minima or saddles. RPBE has no dispersion term, so can put a state that dispersion binds, as it does a large adsorbed molecule, far too high.", "search": "Each changed surface was searched with the potential PET-MAD-S 1.6, learned from r²SCAN without spin, with D3(BJ) added, in 144 to 528 relaxations from random starts, short hot dynamics, ligands placed anew and hops of anions. Only forms in which every ligand is whole and bonded to the reacting atom, and no other metal atom has moved by over 1.6 Å, were counted. Those counts include a deeper search, from new starts and with more moves of anions, for the surface with 2 CH₃CN on its Sc atom and the surface without its Sc atom and 3 F. The vacancy was also searched without the limit on moves. More starts were then made from these states' forms and their relatives' (with other ligands, or more or fewer, on this slab or a like one), and most were first relaxed and ranked with a second learned potential. Such a start led DFT to the given form of [the surface without its Sc atom and 3 F] and [the surface without its Sc atom and 3 F, with its other metal atoms free to change sites]. This record's counts and times leave out that ranking, and the starts that weren't kept. Molecules' shapes and spins were searched with the learned potential OrbMol-v2. DFT relaxed the lowest one or few of each, and its own lowest is given. A lower form may exist.", "crystal": "The bulk crystal is ScF₃ in the space group Pm-3m, relaxed in r²SCAN+rVV10, with a 5×5×5 mesh of k-points."}, "known_errors": ["This sort of step hasn't been checked against measurements on surfaces.", "A search with twice the effort and another seed led DFT to a form of one of the changed surfaces over 0.1 eV lower in 11 of 46 repeated cases (by up to 1.33 eV). Those repeats were made without any deeper search. On halides, slabs with 1.5 to 2.1 times the atoms changed 12 cases' energies by 0.076 eV on average (2.1% of their mean size), and by at most 0.22. VASP, on the same structures and where it found the same total moments, changed 26 cases' energies by 0.035 eV on average (1.3% of their mean size), and by at most 0.18. A finer k-mesh changed 24 cases' energies by 0.007 eV on average (0.2% of their mean size), and by at most 0.08.", "With two or more ligands on the atom, one search alone can miss a far lower form. ", "Molecules and crystals passed our check of the changes between like cases, against measured or tabulated enthalpies, which include the vibrations that these energies lack. r²SCAN+rVV10's mean errors, with their shares of the enthalpies' mean size, were 0.17 eV (5%) for 19 sublimations of halides, 0.10 eV (9%) for 13 gaseous dimers and adducts, 0.31 eV (33%) for 9 gas reactions that each exchange two to four F for Cl (half of it from InF₃ alone) and 0.33 eV (35%) for 4 reactions that form gaseous acetylacetonates. In the first two groups its values mostly lie above the enthalpies. On r²SCAN+rVV10's structures the four shares were 4, 8, 50 and 52% in HSE06-D3(BJ); 11, 10, 39 and 46% in rev-vdW-DF2; 43, 42, 41 and 53% in RPBE; 4, 5, 35 and 24% in ωB97M-V.", "Energies are electronic ones, extrapolated to no smearing, with no zero-point, thermal or entropy terms and no spin–orbit coupling. They hold for this slab and coverage, and the slab's size wasn't varied for this case.", "These are differences between minima. No barrier was calculated, nor any decomposition of the ligands, and each gas is the one written molecule, though some would condense or form larger ones."], "doubts": ["Some of these results are doubtful; see the notes after them."], "values": [{"quantity": "energy to take up the last ligand", "definition": "[the surface with 1 CH₃CN on its Sc atom] + CH₃CN → [the surface with 2 CH₃CN on its Sc atom]", "eV": {"r²SCAN+rVV10": -0.49, "HSE06-D3(BJ)": -0.38, "rev-vdW-DF2": -0.31, "RPBE": 0.41, "ωB97M-V": -0.47}, "agreement": "The 4 methods with dispersion agree on the sign, and span 0.18 eV, or 37% of r²SCAN+rVV10's value. RPBE, without dispersion, has the opposite sign to r²SCAN+rVV10."}, {"quantity": "energy for the atom to leave with its ligands", "definition": "[the surface with 2 CH₃CN on its Sc atom] → [the surface without its Sc atom and 3 F] + ScF₃(CH₃CN)₂", "eV": {"r²SCAN+rVV10": 5.11, "HSE06-D3(BJ)": 5.53, "rev-vdW-DF2": 4.66, "RPBE": 3.63, "ωB97M-V": 5.2}, "agreement": "The 4 methods with dispersion agree on the sign, and span 0.87 eV, or 17% of r²SCAN+rVV10's value. RPBE, without dispersion, has the same sign as r²SCAN+rVV10."}, {"quantity": "energy for the atom to leave as its plain halide", "definition": "[the starting surface] → [the surface without its Sc atom and 3 F] + ScF₃", "eV": {"r²SCAN+rVV10": 5.04, "HSE06-D3(BJ)": 5.53, "rev-vdW-DF2": 4.78, "RPBE": 4.57, "ωB97M-V": 5.09}, "agreement": "The 4 methods with dispersion agree on the sign, and span 0.75 eV, or 15% of r²SCAN+rVV10's value. RPBE, without dispersion, has the same sign as r²SCAN+rVV10."}, {"quantity": "energy of the whole removal from this site", "definition": "[the starting surface] + 2 CH₃CN → [the surface without its Sc atom and 3 F] + ScF₃(CH₃CN)₂", "eV": {"r²SCAN+rVV10": 3.07, "HSE06-D3(BJ)": 3.64, "rev-vdW-DF2": 2.96, "RPBE": 3.15, "ωB97M-V": 3.16}, "agreement": "The 4 methods with dispersion agree on the sign, and span 0.68 eV, or 22% of r²SCAN+rVV10's value. RPBE, without dispersion, has the same sign as r²SCAN+rVV10."}, {"quantity": "energy of the vacancy's healing", "definition": "[the surface without its Sc atom and 3 F] → [the surface without its Sc atom and 3 F, with its other metal atoms free to change sites]", "eV": {"r²SCAN+rVV10": -0.47, "HSE06-D3(BJ)": -0.46, "rev-vdW-DF2": -0.44, "ωB97M-V": -0.5}}, {"quantity": "energy of the whole removal from the bulk crystal", "definition": "[one Sc atom's share of the bulk crystal] + 2 CH₃CN → ScF₃(CH₃CN)₂", "eV": {"r²SCAN+rVV10": 1.79, "HSE06-D3(BJ)": 1.81, "rev-vdW-DF2": 1.45, "RPBE": 1.06, "ωB97M-V": 1.86}, "agreement": "The 4 methods with dispersion agree on the sign, and span 0.41 eV, or 23% of r²SCAN+rVV10's value. RPBE, without dispersion, has the same sign as r²SCAN+rVV10."}], "notes": ["In the search for the surface with 2 CH₃CN on its Sc atom, the learned potential met a form 1.05 eV below its own lowest, in which a ligand was no longer bonded to the reacting atom, and which DFT didn't calculate. That form was passed over, so the state may be metastable.", "The energies of leaving and removal are to the vacancy at the atom's own site. Adding the energy of healing gives them once its neighbours have moved. The healed form includes a wider rearrangement of the slab."], "states": {"about": "All of these are r²SCAN+rVV10's, unless a key names another method. An atom's number is its place in the cell, and a bonded neighbour is any atom within about 1.3 times the sum of the covalent radii. A slab's gap and edges are those of the whole thin slab at its k-points, surface states and underside included, so they aren't the material's own. Where a molecule has no bound empty level, its LUMO is a state of its box. The dipole is the whole cell's, and is positive where its positive end is on top. Numbers differ from state to state. Positions are those of the reacting atom, its ligands and their bonded neighbours, or of the atoms around a vacancy, with the vacuum along +z.", "each": [{"state": "the starting surface", "formula": "Sc₃₀F₉₀", "bonded_neighbours_Å": {"Sc23": "F70 1.92, F97 1.98, F98 1.99, F99 1.99, F92 1.99"}, "bonds_that_tie_it_to_the_surface_Å": {"Sc23": [1.92, 1.98, 1.99, 1.99, 1.99]}, "bader_charges_e": {"Sc23": 2.27}, "gap_eV": {"r²SCAN+rVV10": 5.96, "HSE06-D3(BJ)": 7.66}, "band_edges_from_the_vacuum_eV": {"r²SCAN+rVV10": {"highest_filled": -10.08, "lowest_empty": -4.12}, "HSE06-D3(BJ)": {"highest_filled": -11.18, "lowest_empty": -3.52}}, "dipole_e_Å": 0.01, "positions_Å": "Sc23 8.91 1.27 15.91; F70 8.82 1.41 13.99; F92 10.78 0.63 16.08; F97 9.55 3.12 16.28; F98 7.06 1.87 16.30; F99 8.31 -0.61 16.11"}, {"state": "the surface with 1 CH₃CN on its Sc atom", "formula": "Sc₃₀C₂H₃NF₉₀", "other_starts_relaxed_by_dft_lie_higher_by_eV": [0.06, 0.1], "bonded_neighbours_Å": {"Sc23": "F70 1.98, F98 2.00, F97 2.00, F99 2.02, F92 2.02, N121 2.23"}, "bonds_that_tie_it_to_the_surface_Å": {"Sc23": [1.98, 2.0, 2.0, 2.02, 2.02]}, "ligands'_bonds_to_metal_atoms_Å": ["CH₃CN: N121–Sc23 2.23"], "rise_from_its_starting_place_Å": 0.06, "bader_charges_e": {"Sc23": 2.28, "N121": -1.41, "sum over the ligands": 0.09}, "gap_eV": {"r²SCAN+rVV10": 5.96, "HSE06-D3(BJ)": 7.66}, "dipole_e_Å": 0.91}, {"state": "the surface with 2 CH₃CN on its Sc atom", "formula": "Sc₃₀C₄H₆N₂F₉₀", "other_starts_relaxed_by_dft_lie_higher_by_eV": [0.16, 0.23, 0.23], "bonded_neighbours_Å": {"Sc23": "F70 2.04, F98 2.05, F92 2.06, F99 2.06, F97 2.06, N121 2.31, N127 2.32"}, "bonds_that_tie_it_to_the_surface_Å": {"Sc23": [2.04, 2.05, 2.06, 2.06, 2.06]}, "ligands'_bonds_to_metal_atoms_Å": ["CH₃CN: N121–Sc23 2.31", "CH₃CN: N127–Sc23 2.32"], "rise_from_its_starting_place_Å": 0.21, "bader_charges_e": {"Sc23": 2.29, "N121": -1.38, "N127": -1.38, "sum over the ligands": 0.13}, "gap_eV": {"r²SCAN+rVV10": 5.9, "HSE06-D3(BJ)": 7.4}, "band_edges_from_the_vacuum_eV": {"r²SCAN+rVV10": {"highest_filled": -8.35, "lowest_empty": -2.45}, "HSE06-D3(BJ)": {"highest_filled": -9.22, "lowest_empty": -1.82}}, "dipole_e_Å": 1.49, "positions_Å": "Sc23 8.92 1.24 16.12; F70 8.88 1.32 14.08; F92 10.88 0.69 15.81; F97 9.65 3.15 15.91; F98 6.95 1.82 15.92; F99 8.16 -0.66 15.81; N121 8.38 2.36 18.06; C122 8.03 3.05 18.91; C123 7.59 3.94 19.95; H124 7.86 3.53 20.93; H125 6.51 4.03 19.88; H126 8.09 4.90 19.82; N127 9.54 -0.03 17.95; C128 9.92 -0.79 18.72; C129 10.42 -1.77 19.65; H130 10.27 -1.42 20.67; H131 9.87 -2.70 19.50; H132 11.49 -1.90 19.48"}, {"state": "CH₃CN", "formula": "C₂H₃N", "bader_charges_e": {"N1": -1.26}}, {"state": "the surface without its Sc atom and 3 F", "formula": "Sc₂₉F₈₇", "other_starts_relaxed_by_dft_lie_higher_by_eV": [0.4, 0.5, 0.62, 0.79], "bonded_neighbours_Å": {"Sc13": "F39 1.91, F69 2.00, F68 2.00, F70 2.00, F61 2.01", "Sc25": "F100 1.99, F109 2.03, F77 2.04, F90 2.04, F99 2.08, F101 2.21", "Sc23": "F97 2.00, F108 2.01, F95 2.02, F71 2.03, F92 2.11, F96 2.16", "Sc24": "F74 1.98, F98 2.00, F94 2.00, F108 2.13, F97 2.13, F99 2.14", "Sc28": "F86 2.00, F105 2.01, F106 2.03, F89 2.04, F109 2.11, F100 2.14", "F95": "Sc23 2.02, Sc22 2.11", "F90": "Sc25 2.04, Sc29 2.09"}, "gap_eV": {"r²SCAN+rVV10": 5.6, "HSE06-D3(BJ)": 7.32}, "dipole_e_Å": 0.18, "positions_Å": "Sc13 8.92 1.25 11.89; Sc23 7.74 -3.77 15.88; Sc24 6.18 -6.68 15.83; Sc25 3.96 2.60 15.89; Sc28 1.01 4.07 15.81; F90 2.55 1.25 15.30; F95 9.05 -5.18 15.27"}, {"state": "ScF₃(CH₃CN)₂", "formula": "ScC₄H₆N₂F₃", "bonded_neighbours_Å": {"Sc1": "F3 1.88, F4 1.88, F2 1.88, N11 2.32, N5 2.33"}, "bader_charges_e": {"Sc1": 2.15, "F2": -0.75, "F3": -0.75, "F4": -0.75, "N5": -1.34, "N11": -1.34}, "homo_lumo_gap_eV": {"r²SCAN+rVV10": 6.34, "HSE06-D3(BJ)": 7.88}, "positions_Å": "Sc1 8.08 10.57 10.49; F2 8.82 9.42 9.21; F3 6.23 10.56 10.80; F4 9.18 11.74 11.45; N5 7.79 12.20 8.85; C6 7.66 13.00 8.03; C7 7.50 14.00 7.01; H8 8.45 14.50 6.83; H9 6.76 14.74 7.33; H10 7.16 13.54 6.09; N11 8.38 8.95 12.12; C12 8.54 8.15 12.93; C13 8.74 7.14 13.94; H14 8.12 6.27 13.72; H15 8.46 7.54 14.92; H16 9.78 6.84 13.96"}, {"state": "ScF₃", "formula": "ScF₃", "bonded_neighbours_Å": {"Sc1": "F3 1.84, F4 1.84, F2 1.84"}, "bader_charges_e": {"Sc1": 2.16, "F4": -0.72}}, {"state": "the surface without its Sc atom and 3 F, with its other metal atoms free to change sites", "formula": "Sc₂₉F₈₇", "other_starts_relaxed_by_dft_lie_higher_by_eV": [0.77, 0.79, 0.99, 1.0, 1.0, 1.1, 1.26], "bonded_neighbours_Å": {"Sc29": "F69 1.92, F96 1.96, F97 2.02, F91 2.02, F95 2.12", "F95": "Sc22 2.11, Sc29 2.12", "F69": "Sc29 1.92, Sc13 2.10", "F97": "Sc29 2.02, Sc23 2.17", "F96": "Sc29 1.96, Sc25 2.12", "F91": "Sc29 2.02, Sc26 2.12", "Sc26": "F81 1.95, F103 2.03, F104 2.04, F98 2.08, F109 2.09, F91 2.12", "Sc21": "F63 1.96, F105 2.04, F93 2.07, F107 2.10, F108 2.10, F92 2.10"}, "gap_eV": {"r²SCAN+rVV10": 5.53, "HSE06-D3(BJ)": 7.13}, "dipole_e_Å": 1.14}]}, "notes_on_the_results": {"doubts": ["In the surface without its Sc atom and 3 F, 3 atoms that lay over 6 Å from the site have moved by over 0.9 Å, so its energy includes a wider rearrangement, and may depend on the cell.", "Against the bulk crystal the vacancy costs 1.28 eV in r²SCAN+rVV10 but 1.83 in HSE06-D3(BJ), so its form may be peculiar to the former."]}, "run_times": ["r²SCAN+rVV10 relaxation in our DFT code, with the learned potential PET-MAD choosing the steps, 22 runs (116 to 132 atoms): 44 to 422 s each on 16 vCPUs (AMD EPYC, AMD EPYC 9755, Intel Xeon).", "r²SCAN+rVV10 single point in our DFT code, with a search for lower electronic states, 22 runs (116 to 132 atoms): 87 to 865 s each on 16 vCPUs (AMD EPYC, AMD EPYC 9755, Intel Xeon).", "search for low forms with the learned potential PET-MAD and D3(BJ), 5 runs (116 to 132 atoms): 1,313 to 2,758 s each on 16 vCPUs (AMD EPYC, Intel Xeon).", "search for low forms with the learned potential PET-MAD and D3(BJ), 3 runs (116 to 120 atoms): 1,536 to 3,007 s each on 32 vCPUs (AMD EPYC).", "rev-vdW-DF2 single point in our DFT code, with a search for lower electronic states, 5 runs (116 to 132 atoms): 55 to 161 s each on 16 vCPUs (AMD EPYC, AMD EPYC 9755).", "RPBE single point in our DFT code, with a search for lower electronic states, 5 runs (116 to 132 atoms): 38 to 131 s each on 16 vCPUs (AMD EPYC, AMD EPYC 9755).", "HSE06-D3(BJ) single point in our DFT code, with a search for lower electronic states, 3 runs (116 to 120 atoms): 18 to 24 s each on one H100.", "ωB97M-V single point in our DFT code, with a search for lower electronic states (120 atoms): 54 s on one H200.", "HSE06-D3(BJ) single point in our DFT code, with a search for lower electronic states, 2 runs (126 to 132 atoms): 490 to 994 s each on 16 vCPUs (AMD EPYC, Intel Xeon Platinum 8488C).", "a run of our DFT code that needed more memory, 2 runs (126 to 132 atoms): 1,076 to 1,504 s each on 16 vCPUs (AMD EPYC 9755, Intel Xeon).", "ωB97M-V single point in our DFT code, with a search for lower electronic states (126 atoms): 3,000 s on 32 vCPUs (Intel Xeon).", "ωB97M-V single point in our DFT code, with a search for lower electronic states, 3 runs (116 to 132 atoms): 52 to 67 s each on one H100.", "search for a molecule's low forms with the learned potential OrbMol-v2, 3 runs (4 to 16 atoms): 13 to 46 s each on 8 vCPUs (AMD EPYC).", "r²SCAN+rVV10 relaxation of a molecule in our DFT code, with the learned potential OrbMol-v2 choosing the steps, 3 runs (4 to 16 atoms): 16 to 42 s each on 16 vCPUs (AMD EPYC).", "r²SCAN+rVV10 single point of a molecule in our DFT code, with a search for lower electronic states, 2 runs (4 to 6 atoms): 37 to 62 s each on 8 vCPUs (AMD EPYC, Intel Xeon).", "rev-vdW-DF2 single point of a molecule in our DFT code, with a search for lower electronic states, 2 runs (4 to 6 atoms): 20 to 24 s each on 8 vCPUs (AMD EPYC).", "RPBE single point of a molecule in our DFT code, with a search for lower electronic states, 2 runs (4 to 6 atoms): 9 to 12 s each on 8 vCPUs (AMD EPYC).", "HSE06-D3(BJ) single point of a molecule in our DFT code, with a search for lower electronic states, 2 runs (4 to 6 atoms): 24 to 26 s each on 8 vCPUs (AMD EPYC).", "a run of our DFT code that needed more memory (6 atoms): 226 s on 8 vCPUs (Intel Xeon).", "ωB97M-V single point of a molecule in our DFT code, with a search for lower electronic states, 2 runs (6 to 16 atoms): 77 to 378 s each on 16 vCPUs (AMD EPYC).", "r²SCAN+rVV10 single point of a molecule in our DFT code, with a search for lower electronic states (16 atoms): 98 s on 16 vCPUs (AMD EPYC).", "rev-vdW-DF2 single point of a molecule in our DFT code, with a search for lower electronic states (16 atoms): 37 s on 16 vCPUs (AMD EPYC).", "RPBE single point of a molecule in our DFT code, with a search for lower electronic states (16 atoms): 43 s on 16 vCPUs (Intel Xeon).", "HSE06-D3(BJ) single point of a molecule in our DFT code, with a search for lower electronic states (16 atoms): 131 s on 16 vCPUs (Intel Xeon).", "ωB97M-V single point of a molecule in our DFT code, with a search for lower electronic states (4 atoms): 60 s on 8 vCPUs (AMD EPYC).", "r²SCAN+rVV10 single point of the bulk crystal in our DFT code, with a search for lower electronic states (4 atoms): 5 s on 16 vCPUs (AMD EPYC).", "rev-vdW-DF2 single point of the bulk crystal in our DFT code, with a search for lower electronic states (4 atoms): 4 s on 16 vCPUs (AMD EPYC).", "RPBE single point of the bulk crystal in our DFT code, with a search for lower electronic states (4 atoms): 5 s on 16 vCPUs (AMD EPYC).", "HSE06-D3(BJ) single point of the bulk crystal in our DFT code, with a search for lower electronic states (4 atoms): 13 s on one H200.", "ωB97M-V single point of the bulk crystal in our DFT code, with a search for lower electronic states (4 atoms): 16 s on one H200."]}